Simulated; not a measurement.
{"formula": "YAgCdCl6", "space_group": "P-31c", "property": "spin–orbit splittings at the band edges", "method": {"name": "r²SCAN with spin–orbit coupling", "program": "dft", "known_error": "In our tests on 11 semiconductors with no atom heavier than tellurium, r²SCAN's split-off energies were typically 5% under the measured ones (in Carrier and Wei, arXiv:cond-mat/0403409), while its gaps are usually too narrow, and its spin splittings have had only one test against measurement (Sakano et al., arXiv:1205.3005)."}, "notes": ["The bands, and so the gap, were made self-consistent with spin–orbit coupling, with no atom moved.", "The crystal has an inversion, which with time reversal keeps every level twofold, so no band's spins are split.", "Coordinates of k are in the reciprocal axes of the conventional cell.", "The remaining notes are on the crystal's structure and ground state.", "r²SCAN+rVV10 puts Cu's and Ag's filled d levels too high, so such a compound's gap is typically 1 to 2 eV too narrow, and can close."], "values": {"r²SCAN_gap_without_the_coupling_eV": 3.33, "r²SCAN_gap_with_the_coupling_eV": 3.3, "valence_top_at": "near k = (0.25, 0.25, 0.5)", "conduction_bottom_at": "Γ", "valence_spin_splitting_meV": 0, "valence_spin_splitting_coefficient_α_eV_Å": 0, "conduction_spin_splitting_meV": 0, "conduction_spin_splitting_coefficient_α_eV_Å": 0}, "structure": {"cell": {"a": 6.66, "c": 11.917}, "sites": [["Ag", "2b", 0, 0, 0], ["Y", "2c", "1/3", "2/3", 0.25], ["Cd", "2d", "2/3", "1/3", 0.25], ["Cl", "12i", -0.0013, 0.345, 0.1256]], "relaxed_in": "r²SCAN+rVV10", "starting_structure": "a calculated one from the Alexandria database"}, "ground_state": {"method": "r²SCAN+rVV10", "program": "dft", "energy_above_hull_meV_per_atom": 22, "magnetic_order": "none"}, "notes_on_the_results": {"notes": ["Without the coupling, neither edge is a threefold level that lies clear of the other bands, so no split-off energy is given."]}, "run_times": {"this_property": ["r²SCAN single point, 2 runs (18 atoms): 18 s (32 k-points) and 31 s (144 k-points) on 4 vCPUs (Intel Xeon).", "r²SCAN single point with band energies, 3 runs (18 atoms, 32 k-points): from 9 s (bands at 30 k-points) to 14 s (bands at 27 k-points) on 16 vCPUs (Intel Xeon), summing to 36 s.", "r²SCAN single point with band energies (18 atoms, 32 k-points, bands at 19 k-points): 20 s on 4 vCPUs (Intel Xeon).", "r²SCAN+SOC single point with band energies (18 atoms, 32 k-points, with a search for the band edges over many further k-points): 22 s on 16 vCPUs (Intel Xeon).", "Together these used 20 vCPU-minutes."]}}